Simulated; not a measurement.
{"formula": "Al2AsP", "space_group": "P-4m2", "property": "lattice thermal conductivity", "of": {"temperature_K": 300}, "method": {"name": "the phonons' Boltzmann equation with three-phonon, four-phonon and isotope scattering, and wave-like tunnelling between branches, on forces from r²SCAN", "program": "The DFT code, phono3py 4.13 and FourPhonon 1.3, with our own scripts for the force constants", "known_error": "In our test of r²SCAN near 300 K on 44 crystals that are bonded in three dimensions, it lay typically 13% above single crystals' measured values and 50% above polycrystals', and one in ten was off by a factor of 2."}, "notes": ["As and P are ordered here on sites with like surroundings, over which a real sample may mix them at random. The conductivity is the ordered model's. Scattering by disorder is left out, so the disordered alloy's may be several times lower, above all where it mixes unlike masses.", "The conductivity is a mean over directions, for the perfect lattice as it is at 0 K, whether or not that survives to this temperature.", "The force constants were fitted to the forces in 128 randomly displaced supercells, with Born charges found by perturbation theory with r²SCAN.", "The strongest bonds set the cubic forces' share, which says little of a loosely held atom.", "The carriers' medians are weighted by the heat that each mode carries, and that of the free path needn't be the product of the other two. These medians follow whichever modes still carry the heat, so more scattering can raise them.", "Branches are counted from the lowest at each wavevector.", "The phonons' mesh has 3,757 wavevectors, and a listed mode's share of the heat is that of all its equivalent wavevectors together. The modes nearest Γ also stand for the longer waves that the mesh misses, so their shares, and those of the lowest frequencies, depend on the mesh.", "The grains' walls are taken to scatter every phonon. The values by axis within one grain have the bulk crystal's tunnelling.", "Wavevectors q are in the reciprocal axes of the conventional cell.", "The remaining notes are on the crystal's structure and ground state.", "The gap in r²SCAN is typically 20 to 30% too narrow, by our tests."], "values": {"conductivity_W_per_m_K": 64, "conductivity_by_axis_W_per_m_K": {"a": 69, "b": 69, "c": 54}, "isotopically_pure_conductivity_W_per_m_K": 64, "conductivity_in_100_nm_grains_W_per_m_K": 21, "conductivity_by_axis_within_one_100_nm_grain_W_per_m_K": {"a": 23, "b": 23, "c": 16}, "frequency_below_which_heat_is_carried_in_100_nm_grains_cm-1": {"50%": 113, "90%": 204}, "percent_of_heat_by_the_lowest_three_branches_in_100_nm_grains": 66, "lattice_thermal_diffusivity_mm2_per_s": 39, "isochoric_heat_capacity_MJ_per_m3_K": 1.63, "heat_carriers": {"median_free_path_nm": 420, "median_speed_km_per_s": 3.5, "median_lifetime_ps": 120, "percent_of_heat_capacity_that_carries_half_the_heat": 1.7}, "frequency_below_which_heat_is_carried_cm-1": {"50%": 73, "90%": 158}, "percent_of_heat_by_frequency_cm-1": {"0 to 20": 1, "20 to 40": 15, "40 to 60": 19, "60 to 80": 21, "80 to 100": 14, "100 to 120": 8, "120 to 140": 7, "140 to 160": 4, "160 to 180": 4, "180 to 200": 2, "over 200": 4}, "percent_of_heat_by_branch": {"1": 33, "2": 30, "3": 21, "4": 7, "5": 6, "6": 1, "7 to 12": 1}, "modes_that_carry_the_most_heat": [{"branch": 3, "at": "q = (1/17, 0, 0)", "equivalent_wavevectors": 4, "frequency_cm-1": 35, "speed_km_per_s": 6.9, "lifetime_ps": 340, "percent_of_heat": 2.5}, {"branch": 3, "at": "q = (1/17, 0, 1/13)", "equivalent_wavevectors": 8, "frequency_cm-1": 50, "speed_km_per_s": 7.2, "lifetime_ps": 150, "percent_of_heat": 1.9}, {"branch": 1, "at": "q = (1/17, 0, 1/13)", "equivalent_wavevectors": 8, "frequency_cm-1": 24, "speed_km_per_s": 3.5, "lifetime_ps": 530, "percent_of_heat": 1.6}, {"branch": 3, "at": "q = (0, 0, 1/13)", "equivalent_wavevectors": 2, "frequency_cm-1": 29, "speed_km_per_s": 6.3, "lifetime_ps": 570, "percent_of_heat": 1.6}, {"branch": 2, "at": "q = (1/17, 0, 1/13)", "equivalent_wavevectors": 8, "frequency_cm-1": 26, "speed_km_per_s": 3.9, "lifetime_ps": 410, "percent_of_heat": 1.5}, {"branch": 1, "at": "q = (1/17, 0, 0)", "equivalent_wavevectors": 4, "frequency_cm-1": 15, "speed_km_per_s": 3.1, "lifetime_ps": 970, "percent_of_heat": 1.5}, {"branch": 1, "at": "q = (1/17, 1/17, 1/13)", "equivalent_wavevectors": 8, "frequency_cm-1": 29, "speed_km_per_s": 3.6, "lifetime_ps": 480, "percent_of_heat": 1.5}, {"branch": 3, "at": "q = (1/17, 1/17, 1/13)", "equivalent_wavevectors": 8, "frequency_cm-1": 57, "speed_km_per_s": 6.5, "lifetime_ps": 130, "percent_of_heat": 1.3}], "heat_capacity_weighted_anharmonic_linewidth_percent_of_frequency": 0.34, "cubic_forces_at_classical_thermal_displacements_percent_of_harmonic": 16, "four_phonon_percent_of_heat_carrying_phonons_scattering": 7, "tunnelling_percent_of_conductivity": 0}, "structure": {"cell": {"a": 3.943, "c": 5.578}, "sites": [["Al", "2g", 0, 0.5, 0.2581], ["As", "1a", 0, 0, 0], ["P", "1c", 0.5, 0.5, 0.5]], "relaxed_in": "r²SCAN", "starting_structure": "a calculated one, made by putting other elements into a structure from the Materials Project or the Crystallography Open Database and relaxing it with the learned potential PET-OMat"}, "ground_state": {"method": "r²SCAN", "program": "dft", "energy_above_hull_meV_per_atom": 7, "magnetic_order": "none"}, "notes_on_the_results": {"notes": ["The conductivity would be 9% higher without four-phonon scattering, and 3% lower in the relaxation-time approximation.", "Our own correction for the longest sound waves, which phono3py's mesh samples poorly, gives 8% of the conductivity.", "By the fitted force constants, the lowest optical mode at Γ is 131 cm⁻¹, moving the atoms mostly perpendicular to c, with 43% of its kinetic energy on Al, 30% on P and 27% on As; and the lowest mode of the waves that double the cell, at R, is 81 cm⁻¹, moving the atoms mostly perpendicular to c, with 76% of its kinetic energy on As and 24% on Al.", "A separate calculation of its harmonic spectrum, by frozen waves, found no imaginary mode at its own wavevectors."]}, "run_times": {"this_property": ["Drawing of randomly displaced supercells: 1 s on 4 vCPUs (AMD EPYC).", "r²SCAN single point, 124 runs: from 6 s (24 atoms, 2×2×2 k-mesh) to 32 s (28 atoms, 15 k-points) on 4 vCPUs (AMD EPYC), summing to 28 min.", "r²SCAN single point, 8 runs: from 8 s (28 atoms, 20 k-points) to 16 s (32 atoms, 3×3×3 k-mesh) on 16 vCPUs (AMD EPYC), summing to 93 s.", "r²SCAN DFPT permittivity and Born charges with their ground state (4 atoms, 245 k-points, 700-point k-mesh for the density and further k-points of its own for the field's response): 4 s on one H100 GPU.", "phono3py and FourPhonon, phonon Boltzmann transport with three-phonon scattering and randomly sampled four-phonon processes, after a fit of force constants to given forces (4 atoms, 3,757 three-phonon q-points): 2.4 min on 16 vCPUs (AMD EPYC).", "Together these used 2.9 vCPU-hours and 4 s of an H100."]}}